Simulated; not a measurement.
{"formula": "Mg6PtGa", "space_group": "I4/mmm", "property": "orbital make-up of the electronic states", "method": {"name": "r²SCAN, with Löwdin's projections of the states", "program": "our DFT code", "known_error": "In our tests on 61 crystals, our DFT code and VASP agreed within 0.05 eV on a centre and 1 point on a share nine times in ten, but another choice of orbitals often changes a share by 10 to 60% of itself, and typically moves a centre by 0.1 eV, or by 0.3 for an early metal's d and 0.7 for a metal's p."}, "notes": ["Our DFT code projects the states on free atoms' orbitals, made orthogonal by Löwdin's method, and our own script averages over energy, so counts and shares are approximate.", "A shell's centre is the mean energy of the middle 80% of its filled states, over all its element's atoms, and its marks are the means around their 10% and 90% points. Its count includes its share of the bonds, so a formally empty shell has one too.", "Energies are from the Fermi level, and states are counted down to −12 eV, or −17 for Ga 4s and Ga 4p. A shell may have gaps between its marks, so its centre is a mean and needn't be a level. Weight in a distant band can pull a mark far out, and the centre too.", "Densities of states are of both spins, and are converged to about 5%, except beside narrow peaks and in dips. Those at the Fermi level are averaged over about 0.1 eV, so beside a steep edge they take in its tail.", "These states are calculated without spin–orbit coupling, which would split Pt 5d."], "caution": "Some of these results are doubtful; see the notes after them.", "structure": {"cell": {"a": 4.705, "c": 13.943}, "sites": [["Mg", "4e", 0, 0, 0.2446], ["Mg", "8g", 0, 0.5, 0.1073], ["Pt", "2a", 0, 0, 0], ["Ga", "2b", 0, 0, 0.5]], "relaxed_in": "r²SCAN", "starting_structure": "a calculated one from the Alexandria database"}, "values": {"filled_shells": {"Pt 5d": {"electrons_per_atom": 9.4, "centre_eV": -3.37, "lower_mark_eV": -4.3, "upper_mark_eV": -2.1}, "Ga 4s": {"electrons_per_atom": 1.7, "centre_eV": -6.42, "lower_mark_eV": -8.6, "upper_mark_eV": -1.6}, "Ga 4p": {"electrons_per_atom": 3.5, "centre_eV": -3.02, "lower_mark_eV": -5.8, "upper_mark_eV": -0.7}}, "states_at_the_fermi_level_per_eV_per_atom": 0.3, "mean_states_per_eV_per_atom_in_ranges_from_the_fermi_level": {"−1.5 to 0 eV": 0.34, "−0.3 to 0 eV": 0.34, "0 to 0.3 eV": 0.27, "0 to 1.5 eV": 0.34}, "shares_at_the_fermi_level_percent": {"Ga 4p": 19, "Pt 5d": 7, "Ga 4s": 4, "the rest": 70}, "states_at_the_fermi_level_per_eV_per_atom_of_its_element": {"Pt 5d": 0.16, "Ga 4s": 0.1, "Ga 4p": 0.45}}, "ground_state": {"method": "r²SCAN", "program": "our DFT code", "energy_above_hull_meV_per_atom": 99, "magnetic_order": "none"}, "notes_on_the_results": {"notes": ["Within 1.5 eV of the Fermi level the density of states, per eV and atom and averaged over about 0.1 eV, is highest (0.43) at +0.75 eV. Within 1.5 eV of the Fermi level it is lowest (0.26) at +0.30 eV.", "The rest of the states lies in shells that aren't named, such as most elements' outer s, or in no orbital, as between the atoms. At the Fermi level it is so large that the named shells are a poor description. Most metals' empty p shells aren't projected on, so their neighbours' counts and shares take in part of that weight."]}, "run_times": {"this_property": ["Our DFT code, r²SCAN single point with density of states (8 atoms, 8×8×8 k-mesh, 15×15×15 k-mesh for the density of states): 9 s on 16 vCPUs (AMD EPYC)."]}}